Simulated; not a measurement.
{"formula": "BiMn2O6", "space_group": "P-31m", "property": "electric field gradients and quadrupole couplings", "method": {"name": "r²SCAN+U (U = 1.7 eV on Mn)", "program": "dft", "known_error": "In our tests on 74 crystals, none a known magnet or with a U, 83 quadrupole couplings lay typically 10% from the measured ones, but small ones can be far off, and in four salts with nearly degenerate d orbitals Fe's Mössbauer splittings were mostly 1.6 to 3 times too large."}, "notes": ["The gradients are for atoms at rest. Vzz is the tensor's principal value of largest size. A coupling is the size of eQVzz/h, for the isotope's tabulated quadrupole moment Q (Stone, IAEA, INDC(NDS)-0833, 2021, and for Bi arXiv:2503.19488). A site's number counts its element's sites in the structure's order. The gradients are calculated with harder PAW data than usual, which can change the gradients at elements other than Bi by about a tenth.", "Spin–orbit coupling is left out, which can move the gradients at and beside Bi. In our tests it moved some heavy elements' by next to nothing, and Bi's in Bi₂Se₃ by over half.", "The gradients are those of the magnetic state, whose order, uneven filling of the orbitals or slight distortion can give a site a gradient or an asymmetry that the structure's symmetry forbids. Where it makes a site's atoms differ, the largest is given. An NQR line leaves out the hyperfine field of that order, which would split it.", "The remaining notes are on the crystal's structure and ground state.", "In our tests on oxides, the gap in r²SCAN with a U missed measured ones by 0.5 eV on average, and was about as often too wide as too narrow.", "r²SCAN+U can choose the wrong magnetic order, or give one to a crystal that really has none."], "caution": "Some of these results are doubtful; see the notes after them.", "structure": {"cell": {"a": 4.956, "c": 9.423}, "sites": [["Bi", "1a", 0, 0, 0], ["Bi", "1b", 0, 0, 0.5], ["Mn", "4h", "1/3", "2/3", 0.2579], ["O", "6k", 0.3538, 0, 0.3701], ["O", "6k", 0.3807, 0, 0.8508]], "relaxed_in": "r²SCAN+U (U = 1.7 eV on Mn)", "starting_structure": "a calculated one from the Alexandria database"}, "values": {"sites": {"Bi1": {"Vzz_1e21_V_per_m2": -13.1, "asymmetry": 0.0, "Vzz_axis": "along c", "isotope": "209Bi", "quadrupole_coupling_size_MHz": 134, "highest_NQR_line_MHz": 22.3}, "Bi2": {"Vzz_1e21_V_per_m2": -8.69, "asymmetry": 0.0, "Vzz_axis": "along c", "isotope": "209Bi", "quadrupole_coupling_size_MHz": 88.6, "highest_NQR_line_MHz": 14.8}, "Mn": {"Vzz_1e21_V_per_m2": -0.068, "asymmetry": 0.0, "isotope": "55Mn", "quadrupole_coupling_size_MHz": 0.541, "highest_NQR_line_MHz": 0.162}, "O1": {"Vzz_1e21_V_per_m2": -10.7, "asymmetry": 0.92, "isotope": "17O", "quadrupole_coupling_size_MHz": 6.6, "highest_NQR_line_MHz": 1.77}, "O2": {"Vzz_1e21_V_per_m2": -9.32, "asymmetry": 0.04, "isotope": "17O", "quadrupole_coupling_size_MHz": 5.77, "highest_NQR_line_MHz": 1.73}}}, "ground_state": {"method": "r²SCAN+U", "program": "dft", "energy_above_hull_meV_per_atom": 0, "magnetic_order": "antiferromagnetic"}, "notes_on_the_results": {"notes": ["By Löwdin's projections, Bi1's p orbital along the axis of Vzz holds 0.51 electrons, and the two across it 0.46 each on average; Bi2's p orbital along the axis of Vzz holds 0.55 electrons, and the two across it 0.52 each on average. These counts move charge from anions to cations, so they compare only between sites with like neighbours, and to about 0.03 electron. In our tests an imbalance of under 0.2 electron followed the gradient poorly.", "Where the asymmetry is near 1, Vzz's sign and axis say little.", "The remaining notes are on the crystal's structure and ground state.", "The crystal's relaxation began in space group P-31m with 9 atoms in the primitive cell, and didn't keep that symmetry.", "Against the structure on which the magnetic orders were first compared, the lowest one's relaxation shifts atoms by up to 0.12 Å.", "The electrons with a U may settle in several states, and this is the lowest that a search found in this cell.", "The ground state's band edges weren't searched for again with spin–orbit coupling, so its gap with that may be too wide."]}, "run_times": {"this_property": ["r²SCAN+U single point with electric field gradients (36 atoms, 300 k-points, spin-polarised, 800 eV cutoff): 2.2 min on 16 vCPUs (AMD EPYC).", "r²SCAN+U single point (36 atoms, 300 k-points, spin-polarised): 87 s on 16 vCPUs (AMD EPYC).", "Together these used 58 vCPU-minutes."]}}